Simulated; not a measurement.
{"formula": "BeH2", "space_group": "Ibam", "property": "the elastic constants, and the bulk, shear and Young's moduli", "method": {"name": "small strains, starting from the crystal as relaxed in r²SCAN", "program": "VASP 6.6.1", "run_in": "r²SCAN", "as_run": ["VASP strained the relaxed crystal, in r²SCAN."], "by_quantity": ["bulk modulus: r²SCAN, Hill's mean"], "in_general": "The cell is strained slightly along each independent direction, its atoms are relaxed, and the elastic constants are read from the stresses, in the ground state's own method and magnetic order. The moduli are Hill's means for a dense polycrystal at 0 K. They say how a perfect crystal gives at first, and nothing of when it yields or breaks. Our DFT code, VASP or ABINIT gives the forces and stresses, and our own scripts fit the constants to them. Outside our DFT code they also relax the atoms, and they correct VASP's stress for its cutoff."}, "notes": ["VASP strained the relaxed crystal, in r²SCAN."], "structure": {"cell": {"a": 4.113, "b": 8.976, "c": 7.652}, "sites": [["Be", "4a", 0, 0, 0.25], ["Be", "8j", 0.1225, 0.168, 0], ["H", "8j", 0.2226, 0.8107, 0], ["H", "16k", 0.225, 0.0882, 0.1517]], "relaxed_in": "r²SCAN", "starting_structure": "a measured one from the Crystallography Open Database"}, "values": {"bulk_modulus_in_GPa": 26, "shear_modulus_in_GPa": 26, "Young's_modulus_in_GPa": 58}, "notes_on_the_results": {"notes": ["Elastic constants in GPa (atoms relaxed under strains of about 1%, x along a and y in the plane of a and b): C₁₁ = 48.1, C₁₂ = 2.1, C₁₃ = 2.5, C₂₂ = 71.8, C₂₃ = 13.0, C₃₃ = 92.2, C₄₄ = 32.7, C₅₅ = 14.3, C₆₆ = 24.4.", "A polycrystal, by Hill's mean: bulk modulus 26.1 GPa, shear modulus 25.7 GPa, Young's modulus 58.1 GPa, Poisson's ratio 0.13."]}, "run_times": {"this_calculation": ["The learned potential PET-OMat, finite-difference Hessian to precondition DFT's relaxation, 7 runs (18 atoms): 7 to 11 s each on 4 vCPUs (Intel Xeon), summing to 66 s.", "VASP, r²SCAN relaxation in a fixed cell for the elastic constants, 7 runs (18 atoms, 144 k-points): from 59 s (2 steps) to 2.2 min (4 steps) on 16 vCPUs, summing to 10 min.", "Together these used 2.8 vCPU-hours."]}}